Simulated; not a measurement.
{"property": "binding energies and charge levels of a defect pair", "host": "monoclinic HfO₂", "formula": "HfO2", "space_group": "P2_1/c", "defect": "W on a site of Hf next to Y on a site of Hf", "symbol": "W_Hf–Y_Hf", "method": "The defects' values and the gaps are calculated by DFT, and not measured. The main ones are the hybrid HSE06's, with PBE0's and r²SCAN's beside them where those were obtained. The program is the DFT code, a plane-wave PAW code, at 420 eV, with one mean-value k-point in each supercell. In every functional the cell is held at r²SCAN's lattice, and the host's sites and the distances between them are r²SCAN's. At each charge r²SCAN relaxed many starts in the small cell (sites, bonds made or broken, spins and random moves), and the best of those in the main cell. HSE06 then relaxed the best few at the charges that might be stable, with further starts where a carrier might settle on one atom. PBE0, whose gap is wider, relaxed HSE06's lowest states again. Charged cells have Kumagai and Oba's correction (Phys. Rev. B 89, 195205), by our own code, with the static permittivity. Band edges are the perfect crystal's in the same functional, a hybrid's from a coarse mesh plus r²SCAN's change to a fine one, and they aren't shifted to the measured gap. As a check of the size, r²SCAN's lowest structures were relaxed again in the large cell. There is no spin–orbit coupling, dispersion term or vibrational energy. Each run's spin is collinear and fixed. Open shells with no net spin were tried only on dangling bonds in a covalent crystal, or where some moments had turned over by themselves. Holes on separate anions were mostly tried only with parallel spins, so their net spin is undecided.", "known_error": "Against 60 measured levels of pairs, most of them in Si and none a deep one in an oxide, this method's HSE06 missed by 0.09 eV on average and by at most 0.42, so close levels or spins may be in the wrong order, and 14 of the 60 came out metastable or at or beyond a band's edge. Against 18 measured binding energies HSE06 missed by 0.21 eV on average and by at most 0.74, nearly always binding too strongly. Other functionals' values weren't checked against measurements. Levels in wide-gap oxides and nitrides are probably less sure, since they move with the share of exact exchange. The large cell moved about 95% of r²SCAN's levels and bindings by 0.09 eV or less, though it tends to move a layered host's further. Searching 61 defects again, with three times the random moves, found a lower state in HSE06 for 5 of them, by 0.2 to 0.5 eV, and at 7 of 183 stable charges.", "definitions": "The two parts are nearest neighbours of their kinds of site, and an interstitial lies beside its partner or on an atom beside it. A binding energy is the separate parts' energy less the pair's, so it's positive where they attract. At a fixed charge the parts share it in the cheapest way that their counted states allow, which may leave a hole (h⁺) or an electron (e⁻) to the crystal. At a given Fermi level each has its own stable charge, and electrons come and go at that level. A neutral defect is the lowest of its neutral state and its charged ones with their carriers given to the crystal, at the band's edge or self-trapped. Each charge has the lowest sites, shape and spin that were found for it, so a level may join states on unlike sites. Levels are thermodynamic. Stable charges, structures and unlabelled values are HSE06's. A level at or just beyond an edge is of a localised state, and may lie inside the real gap, above all where HSE06's is too narrow. Another functional's values are for the same charges, from its own valence band, and may lie outside its own gap. They're left out where no such state was obtained in it, or its lowest isn't counted. A state isn't counted if a carrier has over 30% of its weight spread on the far half of the atoms, so shallow, hydrogen-like levels are missing, and such a donor or acceptor shows as charged across the gap. Nor is one in which the host breaks down at an extreme charge, by joining its anions with more holes than the parts bring or by further atoms leaving their sites, though most that have a milder charge's shape do count, as do most pairs with v_O at +2. Such states weren't searched in full. A state's energy is its cell's less the perfect cell's, with its electrons exchanged at the valence band's top and no reservoir for its atoms. Its nearest atoms are in Å from its middle. An atom's moment is the spin in its share of the cell, which can be a neighbour's dangling bond's. A small v is a vacancy.", "notes_with_values_in_HSE06_unless_they_name_another_method": ["Some of these results are doubtful; see the notes after them."], "band_gap_eV": {"HSE06": 5.69, "PBE0": 6.45, "r2SCAN": 4.59}, "binding_energies": {"at_fixed_charge": [{"reaction": "W_Hf(+2) + Y_Hf(-1) → W_Hf–Y_Hf(+1)", "binding_eV": {"HSE06": 0.61, "PBE0": 0.61, "r2SCAN": 0.58, "r2SCAN_in_the_large_cell": 0.59}}, {"reaction": "W_Hf(+1) + Y_Hf(-1) → W_Hf–Y_Hf(0)", "binding_eV": {"HSE06": 0.35, "PBE0": 0.35, "r2SCAN": 0.33, "r2SCAN_in_the_large_cell": 0.34}}, {"reaction": "W_Hf(0) + Y_Hf(-1) → W_Hf–Y_Hf(-1)", "binding_eV": {"HSE06": 0.1, "PBE0": 0.1, "r2SCAN": 0.1, "r2SCAN_in_the_large_cell": 0.1}}, {"reaction": "W_Hf(-1) + Y_Hf(-1) → W_Hf–Y_Hf(-2)", "binding_eV": {"HSE06": -0.15, "PBE0": -0.15, "r2SCAN": -0.14, "r2SCAN_in_the_large_cell": -0.14}}], "by_fermi_level_in_HSE06": [{"fermi_level": "the host's own trapped hole's", "reaction": "W_Hf(+2) + Y_Hf(+1) + 2 e⁻ → W_Hf–Y_Hf(+1)", "doubt": "Undecided, since in HSE06 it would move by -0.9 eV with the rearranged states that aren't counted.", "binding_eV": {"HSE06": 0.1}}, {"fermi_level": "mid-gap", "reaction": "W_Hf(+1) + Y_Hf(-1) → W_Hf–Y_Hf(+1) + e⁻", "binding_eV": {"HSE06": 0.55}}, {"fermi_level": "the conduction band's bottom", "reaction": "W_Hf(-3) + Y_Hf(-1) → W_Hf–Y_Hf(-2) + 2 e⁻", "binding_eV": {"HSE06": -0.46}}], "between_neutral_defects_in_HSE06": {"binding_eV": {"HSE06": 3.34}, "with_their_carriers_in_the_crystal": []}, "further_apart_in_r2SCAN": {"charge": 1, "about": "Some pairings beyond nearest neighbours, on the nearest pair's kinds of site, each relaxed once at its spin, with no search. A negative energy means that it's bound more strongly.", "pairings": [{"sites_apart_Å": 4.54, "energy_above_the_nearest_pair_eV": {"r2SCAN": 0.29}}]}}, "stable_charges_in_HSE06": [1, 0, -1, -2], "charge_transition_levels": [{"transition": "(+1/0)", "above_valence_band_eV": {"HSE06": 3.05, "PBE0": 3.42, "r2SCAN": 2.48, "r2SCAN_in_the_large_cell": 2.48}, "below_conduction_band_in_HSE06_eV": 2.64}, {"transition": "(0/-1)", "above_valence_band_eV": {"HSE06": 3.71, "PBE0": 4.09, "r2SCAN": 3.03, "r2SCAN_in_the_large_cell": 3.03}, "below_conduction_band_in_HSE06_eV": 1.98}, {"transition": "(-1/-2)", "above_valence_band_eV": {"HSE06": 5.16, "PBE0": 5.56, "r2SCAN": 4.45, "r2SCAN_in_the_large_cell": 4.45}, "below_conduction_band_in_HSE06_eV": 0.53}], "parts_alone": {"W_Hf": {"stable_charges_in_HSE06": [2, 1, 0, -1, -3], "charge_transition_levels": [{"transition": "(+2/+1)", "above_valence_band_eV": {"HSE06": 2.79, "PBE0": 3.16, "r2SCAN": 2.22, "r2SCAN_in_the_large_cell": 2.22}, "below_conduction_band_in_HSE06_eV": 2.9}, {"transition": "(+1/0)", "above_valence_band_eV": {"HSE06": 3.46, "PBE0": 3.85, "r2SCAN": 2.8, "r2SCAN_in_the_large_cell": 2.8}, "below_conduction_band_in_HSE06_eV": 2.22}, {"transition": "(0/-1)", "above_valence_band_eV": {"HSE06": 4.91, "PBE0": 5.31, "r2SCAN": 4.21, "r2SCAN_in_the_large_cell": 4.21}, "below_conduction_band_in_HSE06_eV": 0.78}, {"transition": "(-1/-3)", "above_valence_band_eV": {"HSE06": 5.53, "PBE0": 5.93, "r2SCAN": 4.78, "r2SCAN_in_the_large_cell": 4.81}, "below_conduction_band_in_HSE06_eV": 0.15}], "levels_of_metastable_charges_between": [{"transition": "(-2/-3)", "above_valence_band_eV": {"HSE06": 5.29, "PBE0": 5.68, "r2SCAN": 4.73, "r2SCAN_in_the_large_cell": 4.78}, "below_conduction_band_in_HSE06_eV": 0.4}]}, "Y_Hf": {"stable_charges_in_HSE06": [1, 0, -1], "charge_transition_levels": [{"transition": "(+1/0)", "above_valence_band_eV": {"HSE06": 0.25, "PBE0": 0.63}, "below_conduction_band_in_HSE06_eV": 5.44}, {"transition": "(0/-1)", "above_valence_band_eV": {"HSE06": 0.47, "PBE0": 0.85}, "below_conduction_band_in_HSE06_eV": 5.22}]}}, "states": [{"method": "HSE06", "charge": 1, "stable_for_fermi_levels_eV": [0.0, 3.05], "net_spin_μB": 0, "structure": "One W lies on a 7-fold site of Hf, with 7 O at 1.84 to 2.22 Å. One Y lies on a 7-fold site of Hf, with 7 O at 2.15 to 2.37 Å. Those two atoms are 3.34 Å apart.", "energy_eV": {"HSE06": 17209.441}, "of_which_Kumagai_Oba_correction_eV": -0.048, "nearest_atoms": ["W -1.22 0.22 -1.12", "Y 1.22 -0.22 1.12", "O 0.27 -0.85 -0.96", "O -0.12 1.58 -1.75", "O -0.67 0.79 0.65", "O -1.87 -1.18 -2.40", "O -2.79 1.21 -0.26", "O -2.29 1.18 -2.69", "O 0.04 -1.87 1.82", "O 1.94 1.29 2.57", "O -2.28 -1.33 0.08", "O 2.77 -1.42 0.01", "O 2.36 1.35 -0.15", "O 2.41 -1.35 2.77"], "next_state_found": {"method": "HSE06", "higher_by_eV": {"HSE06": 0.05}, "net_spin_μB": 0, "structure": "One W lies on a 7-fold site of Hf, with 7 O at 1.81 to 2.19 Å. One Y lies on a 7-fold site of Hf, with 7 O at 2.16 to 2.32 Å. Those two atoms are 3.92 Å apart."}}, {"method": "HSE06", "charge": 0, "stable_for_fermi_levels_eV": [3.05, 3.71], "net_spin_μB": 1, "structure": "One W lies on a 7-fold site of Hf, with 7 O at 1.92 to 2.22 Å. One Y lies on a 7-fold site of Hf, with 7 O at 2.15 to 2.35 Å. Those two atoms are 3.31 Å apart. Its largest moments, in μB, are 0.74 on W.", "energy_eV": {"HSE06": 17212.487}, "of_which_Kumagai_Oba_correction_eV": 0, "nearest_atoms": ["W -1.22 0.22 -1.09", "Y 1.22 -0.22 1.09", "O 0.31 -0.92 -0.94", "O -0.11 1.63 -1.79", "O -0.64 0.84 0.67", "O -2.81 1.26 -0.19", "O -1.84 -1.26 -2.47", "O -2.32 1.18 -2.68", "O 0.04 -1.86 1.83", "O -2.29 -1.33 0.08", "O 1.95 1.29 2.56", "O 2.81 -1.42 0.02", "O 2.38 1.36 -0.16", "O 2.41 -1.34 2.77"], "next_state_found": {"method": "HSE06", "higher_by_eV": {"HSE06": 0.02}, "net_spin_μB": 1, "structure": "One W lies on a 7-fold site of Hf, with 7 O at 1.86 to 2.21 Å. One Y lies on a 7-fold site of Hf, with 7 O at 2.15 to 2.32 Å. Those two atoms are 3.96 Å apart. Its largest moments, in μB, are 0.75 on W."}}, {"method": "HSE06", "charge": -1, "stable_for_fermi_levels_eV": [3.71, 5.16], "net_spin_μB": 2, "structure": "One W lies on a 7-fold site of Hf, with 7 O at 1.99 to 2.19 Å. One Y lies on a 7-fold site of Hf, with 7 O at 2.16 to 2.36 Å. Those two atoms are 3.31 Å apart. Its largest moments, in μB, are 1.47 on W.", "energy_eV": {"HSE06": 17216.197}, "of_which_Kumagai_Oba_correction_eV": 0.225, "nearest_atoms": ["W -1.24 0.20 -1.08", "Y 1.24 -0.20 1.08", "O 0.41 -0.90 -0.94", "O -0.58 0.90 0.67", "O -0.03 1.69 -1.82", "O -1.85 -1.29 -2.52", "O 0.06 -1.84 1.83", "O -2.33 1.20 -2.68", "O -2.86 1.30 -0.12", "O -2.27 -1.35 0.08", "O 1.98 1.31 2.56", "O 2.87 -1.40 0.03", "O 2.42 1.38 -0.15", "O 2.44 -1.32 2.78"], "next_state_found": {"method": "HSE06", "higher_by_eV": {"HSE06": 0.08}, "net_spin_μB": 2, "structure": "One W lies on a 7-fold site of Hf, with 7 O at 2.02 to 2.17 Å. One Y lies on a 7-fold site of Hf, with 7 O at 2.16 to 2.34 Å. Those two atoms are 3.97 Å apart. Its largest moments, in μB, are 1.49 on W."}}, {"method": "HSE06", "charge": -2, "stable_for_fermi_levels_eV": [5.16, 5.69], "net_spin_μB": 3, "structure": "One Y lies on a 7-fold site of Hf, with 7 O at 2.16 to 2.34 Å. One W lies on a 7-fold site of Hf, with 7 O at 2.01 to 2.70 Å. Those two atoms are 3.16 Å apart. Its largest moments, in μB, are 2.19 on W, 0.12 on O and 0.11 on O.", "energy_eV": {"HSE06": 17221.357}, "of_which_Kumagai_Oba_correction_eV": 0.624, "nearest_atoms": ["Y 1.21 -0.16 1.00", "W -1.21 0.16 -1.00", "O 0.51 -0.88 -1.02", "O -0.57 1.02 0.72", "O -0.12 1.74 -1.89", "O -2.35 -1.34 0.05", "O -0.01 -1.77 1.77", "O -1.93 -1.19 -2.62", "O -2.92 1.37 -0.19", "O 1.92 1.38 2.49", "O 2.89 -1.36 -0.04", "O 2.37 1.44 -0.23", "O 2.38 -1.26 2.69", "O -2.54 1.43 -2.97"], "next_state_found": {"method": "HSE06", "higher_by_eV": {"HSE06": 0.25}, "net_spin_μB": 1, "structure": "One Y lies on a 7-fold site of Hf, with 7 O at 2.17 to 2.38 Å. One W lies on a 7-fold site of Hf, with 7 O at 1.99 to 2.26 Å. Those two atoms are 3.32 Å apart. Its largest moments, in μB, are 0.79 on W."}}, {"method": "HSE06", "charge": -3, "stable_for_fermi_levels_eV": null, "net_spin_μB": 2, "structure": "One Y lies on a 7-fold site of Hf, with 7 O at 2.16 to 2.35 Å. One W lies 0.49 Å from a 7-fold site of Hf, with 6 O at 2.01 to 2.33 Å. Those two atoms are 3.45 Å apart. Its largest moments, in μB, are 1.52 on W and 0.10 on O.", "energy_eV": {"HSE06": 17227.329}, "of_which_Kumagai_Oba_correction_eV": 1.186}, {"method": "HSE06", "charge": -4, "stable_for_fermi_levels_eV": null, "net_spin_μB": 1, "structure": "One Y lies on a 7-fold site of Hf, with 7 O at 2.17 to 2.36 Å. One W lies 0.63 Å from a 7-fold site of Hf, with 6 O at 2.04 to 2.41 Å and 1 Hf at 2.65 Å. Those two atoms are 3.55 Å apart. Its largest moments, in μB, are 0.83 on W.", "energy_eV": {"HSE06": 17233.058}, "of_which_Kumagai_Oba_correction_eV": 1.911}, {"method": "HSE06", "charge": -5, "stable_for_fermi_levels_eV": null, "net_spin_μB": 0, "structure": "One Y lies on a 7-fold site of Hf, with 7 O at 2.17 to 2.36 Å. One W lies 0.76 Å from a 7-fold site of Hf, with 6 O at 2.05 to 2.61 Å and 1 Hf at 2.58 Å. Those two atoms are 3.46 Å apart.", "energy_eV": {"HSE06": 17239.462}, "of_which_Kumagai_Oba_correction_eV": 2.879}], "search": {"charges_tried": [-5, -4, -3, -2, -1, 0, 1, 2, 3], "r2SCAN_relaxations_in_the_small_cell": 512, "r2SCAN_relaxations_in_the_main_cell": 50, "HSE06_relaxations": 31}, "host_crystal": {"lattice": "relaxed in r²SCAN", "primitive_cell_Å": ["5.1140 0.0000 -0.0063", "0.0000 5.1815 0.0000", "-0.8642 0.0000 5.2243"], "atoms_Å": ["Hf 0.8923 0.2168 1.5230", "Hf 3.3574 4.9648 3.6950", "Hf 3.7896 2.8075 1.0828", "Hf 0.4602 2.3740 4.1351", "O -0.1845 3.8465 2.7241", "O 4.4343 1.3350 2.4938", "O 4.0022 1.2557 5.1060", "O 0.2476 3.9258 0.1120", "O 1.6318 0.8613 3.4243", "O 2.6180 4.3202 1.7937", "O 2.1859 3.4521 4.4058", "O 2.0639 1.7294 0.8121"], "static_permittivity_in_r2SCAN_xx_yy_zz": [19.8, 18.3, 15.0], "supercells": {"small": {"atoms": 96, "nearest_image_Å": 10.6}, "main": {"atoms": 144, "nearest_image_Å": 12.4, "matrix": [[-1, 2, -1], [1, 2, 1], [2, -1, -1]], "k_point": [0.23, -0.23, -0.208]}, "large": {"atoms": 288, "nearest_image_Å": 15.9}}}, "notes_on_the_results": {"notes_with_values_in_HSE06_unless_they_name_another_method": ["W_Hf–Y_Hf(-5) has a state in which atoms of the host have left their sites, which isn't counted, whether the host or a guest holds the further electrons. It would lie under the more positive charges for a Fermi level above 5.65 eV.", "W_Hf(-3) has more electrons than such parts usually hold, near the conduction band, so some may be the host's own.", "W_Hf(-4) has a state in which atoms of the host have left their sites, which isn't counted, whether the host or a guest holds the further electrons. It would lie under the more positive charges for a Fermi level above 5.49 eV.", "Y_Hf(+1) has a state in which atoms of the host have joined or left their sites to take the further holes, which isn't counted. It would lie under the less positive charges for a Fermi level below 0.79 eV. The state that is given lies 0.87 eV above it.", "Y_Hf(+2) has a state in which atoms of the host have joined or left their sites to take the further holes, which isn't counted. It would lie under the less positive charges for a Fermi level below 0.56 eV.", "In HSE06 the host traps a hole by itself, 0.10 eV from the band's edge, so a further one that a defect holds no more than 0.05 eV deeper isn't counted."]}, "run_times": ["search of many r²SCAN relaxations, four at a time, in the small cell, 12 runs (96 atoms): 1,824 to 5,204 s each on 16 vCPUs (AMD EPYC).", "r²SCAN relaxation, in the main cell, 52 runs: 79 to 518 s each on 8 vCPUs (AMD EPYC).", "HSE06 band edges, in the primitive cell (12 atoms): 17 s on 32 vCPUs (AMD EPYC).", "r²SCAN band edges, in the primitive cell, 2 runs (12 atoms): 8 to 42 s each on 32 vCPUs (AMD EPYC).", "HSE06 relaxation, in the main cell, 32 runs: 7 to 48 s each on one H100.", "r²SCAN relaxation, in the large cell: 94 s on 32 vCPUs (AMD EPYC).", "r²SCAN relaxation, in the large cell, 5 runs: 8 to 18 s each on one H100.", "PBE0 relaxation, in the main cell, 7 runs: 7 to 18 s each on one H100.", "PBE0 band edges, in the primitive cell (12 atoms): 15 s on 32 vCPUs (AMD EPYC)."]}